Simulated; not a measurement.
{"formula": "Bi2CdO2Se2", "space_group": "P4_2/nmc", "property": "spin–orbit splittings at the band edges", "method": {"name": "r²SCAN with spin–orbit coupling", "program": "dft", "known_error": "In our tests on 11 semiconductors with no atom heavier than tellurium, r²SCAN's split-off energies were typically 5% under the measured ones (in Carrier and Wei, arXiv:cond-mat/0403409), while its gaps are usually too narrow, and its spin splittings have had only one test against measurement (Sakano et al., arXiv:1205.3005)."}, "notes": ["The bands, and so the gap, were made self-consistent with spin–orbit coupling, with no atom moved.", "The crystal has an inversion, which with time reversal keeps every level twofold, so no band's spins are split.", "Coordinates of k are in the reciprocal axes of the conventional cell.", "The remaining notes are on the crystal's structure and ground state.", "Without spin–orbit coupling, the gap in r²SCAN of a compound of Pb, Bi or Po can be far wider than the real one, as it is in PbTe and Bi₂Te₃.", "With spin–orbit coupling a gap in r²SCAN is usually too narrow, so it needn't be nearer the real one than the gap without."], "values": {"r²SCAN_gap_without_the_coupling_eV": 1.37, "r²SCAN_gap_with_the_coupling_eV": 1.09, "valence_top_at": "near k = (0.46, 0, 0)", "conduction_bottom_at": "Γ", "valence_spin_splitting_meV": 0, "valence_spin_splitting_coefficient_α_eV_Å": 0, "conduction_spin_splitting_meV": 0, "conduction_spin_splitting_coefficient_α_eV_Å": 0}, "structure": {"origin_choice": 2, "cell": {"a": 3.947, "c": 18.782}, "sites": [["Bi", "4d", 0.25, 0.25, 0.0662], ["Cd", "2a", 0.75, 0.25, 0.75], ["O", "4c", 0.75, 0.25, 0.5008], ["Se", "4d", 0.25, 0.25, 0.345]], "relaxed_in": "r²SCAN", "starting_structure": "a calculated one, made by putting other elements into a structure from the Materials Project or the Crystallography Open Database and relaxing it with the learned potential PET-OMat"}, "ground_state": {"method": "r²SCAN", "program": "dft", "energy_above_hull_meV_per_atom": 20, "magnetic_order": "none"}, "notes_on_the_results": {"notes": ["Without the coupling, neither edge is a threefold level that lies clear of the other bands, so no split-off energy is given."]}, "run_times": {"this_property": ["r²SCAN+SOC single point with band energies (14 atoms, 32 k-points, with a search for the band edges over many further k-points): 7 s on 16 vCPUs (AMD EPYC)."]}}